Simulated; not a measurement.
{"formula": "Cr3Rh3Ir2", "space_group": "Immm", "property": "magnetocrystalline anisotropy and orbital moments", "method": {"name": "r²SCAN with spin–orbit coupling, in the projected form, by second variation, summed by tetrahedra", "program": "dft", "known_error": "On 20 ferromagnetic metals in our tests, given their measured structures and orders, it had the measured easy direction for 16 and the anisotropy constant within a factor of two for 10, but another order can reverse its sign. r²SCAN has no unique form for spins that can tilt. On 60 random magnets with small cells, in the DFT code but with smearing, older PAW data and coarser k-meshes, the spin–orbit part in its multicollinear form, which we trust less, differed from the projected form's by a median of 21%, and had the other sign for 6. In the projected form, second variation came within 10% of self-consistent runs for 56 of the 58 of those that had both."}, "notes": ["The anisotropy field is 2K/M, the magnetic hardness is √(K/μ₀M²), and the bound on the energy product is for a coercivity as large as that field.", "With so heavy an element, second variation can be a third off a self-consistent result.", "The anisotropy is for 0 K, and includes the dipolar energy. We haven't tested the orbital moments against measurements.", "The remaining notes are on the crystal's structure and ground state.", "r²SCAN puts the magnetic metals Cr, Fe and Co too low in energy beside many of their compounds, so one that has been made can seem unstable, most of all where that element is among its competing phases.", "r²SCAN can give a metal moments that are too large, or that the real one lacks, and can choose the wrong order.", "r²SCAN's large moments on Cr made several metals' volumes over 5% too large in our tests."], "structure": {"cell": {"a": 3.759, "b": 3.819, "c": 15.276}, "sites": [["Cr", "2a", 0, 0, 0], ["Cr", "4j", 0.5, 0, 0.3732], ["Rh", "2c", 0.5, 0.5, 0], ["Rh", "4j", 0.5, 0, 0.125], ["Ir", "4i", 0, 0, 0.2515]], "relaxed_in": "r²SCAN", "starting_structure": "a calculated one from the Alexandria database"}, "values": {"anisotropy_constant_MJ_per_m3": 11.5, "anisotropy_energy_meV_per_magnetic_atom": 2.6, "easy_axis": "c", "hard_axis": "b", "direction_is_clear_of_the_k_point_error": true, "anisotropy_field_T": 140, "magnetic_hardness_parameter": 18.78, "bound_on_the_energy_product_kJ_per_m3": 8, "spin_magnetisation_T": 0.2, "orbital_moments_μB": {"spins along c": {"Cr1": 0.01, "Cr2": 0.016, "Rh1": 0.017, "Rh2": 0.015, "Ir": 0.107}, "spins along a": {"Cr1": 0.003, "Cr2": 0.019, "Rh1": 0.004, "Rh2": 0.005, "Ir": 0.1}}}, "ground_state": {"method": "r²SCAN", "program": "dft", "energy_above_hull_meV_per_atom": 46, "magnetic_order": "ferrimagnetic"}, "notes_on_the_results": {"notes": ["In the calculated order, spins are opposed in all of the Cr1–Cr2 pairs at 2.72 Å and in none of the Cr1–Cr1 pairs at 3.76 Å. An element's sites are numbered as they come in the structure. The real crystal's pattern can be another.", "Spin–orbit coupling is added to the collinear state by second variation. In r²SCAN the spin moments within atomic spheres are Cr1 −2.80, Cr2 2.74, Rh2 −0.08, Ir −0.41 μB. The magnetic atoms are taken to be those of Cr1 and Cr2.", "The easiest direction is c. Spins along a cost 2.63 meV per magnetic atom more, and along b, the hardest, 2.86. The barrier between the first two is K = 11.54 MJ/m³, to within about 0.48 from the k-points and how they are summed.", "In meV per magnetic atom, the energy along a less that along c is made of +2.47 from spin–orbit coupling in second variation with smearing, +0.22 from removing the smearing and −0.05 from the dipolar fields between the atoms (without a sample's shape). Half the change in each element's spin–orbit energy is Cr +0.06, Rh +0.43, Ir +1.60. That splits what two elements cause together equally between them, and would add up to the first part if second order were exact.", "Orbital moments are means over a site's atoms, projected on orthogonalised (Löwdin) atomic orbitals, in second variation, and positive where parallel to the atom's spin.", "The dipolar part is summed over the spin density of the run without spin–orbit coupling. It leaves out each atom's field on itself, taking an atom to be all the points that lie nearest to it.", "In its projected form, r²SCAN sees the spin density only along the direction that is being tested, so a tilt of the spins away from that direction has no exchange field.", "The finest k-mesh has 3,840 points. The directions' energies are summed on it by tetrahedra, which have no smearing but converge more slowly with the k-mesh. The density, the spin and orbital moments and the elements' shares have a Gaussian smearing of 0.1 eV. The PAW data and the cutoff, of 627 eV, are the defaults of the DFT code."]}, "run_times": {"this_property": ["r²SCAN single point (8 atoms, 480 k-points, spin-polarised): 43 s on 4 vCPUs (Intel Xeon).", "NumPy and SciPy, dipolar sum over the spin density: 5 s on 4 vCPUs (Intel Xeon).", "r²SCAN single point with force-theorem magnetic anisotropy, continued from the converged state (8 atoms, 480 k-points, 3,840-point k-mesh for the non-self-consistent bands, spin-polarised): 6.3 min on 4 vCPUs (Intel Xeon).", "Together these used 28 vCPU-minutes."]}}